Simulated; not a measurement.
{"formula": "Ni12Al4C", "space_group": "P4/mmm", "property": "relaxed structure and formation energy", "method": {"name": "r²SCAN", "program": "dft", "known_error": "On magnetic metals in our tests, it missed measured formation enthalpies by 0.08 eV per atom and volumes by 2% on average. Its competing phases and elements may have used any of our builds. Put on one zero, their energies agreed within 0.13 meV per atom in nine of ten, but about one magnetic run in fifty ended in another state."}, "notes": ["A learned potential took the relaxation's first steps, and DFT finished it. No distortion of lower symmetry was looked for, except any that an order of spins or orbitals brings, so the crystal may be unstable against one.", "The hull is built from a list of measured and predicted phases of these elements, in the same method. Most of those were relaxed by a learned potential and then loosely by DFT, which in a few left the potential's cell as it was.", "In our tests the cohesive energies of 22 transition metals missed by 0.4 eV per atom on average, and a compound carries its elements' errors in proportion.", "The states at the Fermi level are averaged over about 0.1 eV.", "A label such as Ni1 counts that element's sites, in the structure's order.", "Our list of phases has no other structure of this formula, so none was compared.", "The relaxed crystal is itself among the listed phases, one from the Materials Project."], "caution": "Some of these results are doubtful; see the notes after them.", "structure": {"cell": {"a": 3.633, "c": 13.955}, "sites": [["Ni", "2e", 0, 0.5, 0.5], ["Ni", "2f", 0, 0.5, 0], ["Ni", "2g", 0, 0, 0.1326], ["Ni", "2g", 0, 0, 0.3777], ["Ni", "4i", 0, 0.5, 0.2573], ["Al", "2h", 0.5, 0.5, 0.1397], ["Al", "2h", 0.5, 0.5, 0.3799], ["C", "1a", 0, 0, 0]], "relaxed_in": "r²SCAN", "before_relaxation": {"source": "a calculated one from the Materials Project", "space_group": "P4/mmm", "cell": {"a": 3.67, "c": 14.048}, "sites": [["Ni", "2e", 0, 0.5, 0.5], ["Ni", "2f", 0, 0.5, 0], ["Ni", "2g", 0, 0, 0.1316], ["Ni", "2g", 0, 0, 0.3752], ["Ni", "4i", 0, 0.5, 0.2548], ["Al", "2h", 0.5, 0.5, 0.1384], ["Al", "2h", 0.5, 0.5, 0.3783], ["C", "1a", 0, 0, 0]]}}, "values": {"formation_energy_eV_per_atom": -0.353, "energy_above_hull_meV_per_atom": 46, "cohesive_energy_eV_per_atom": 4.93, "band_gap_eV": 0.0, "states_at_fermi_level_per_eV_per_atom": 0.6, "unenhanced_sommerfeld_coefficient_mJ_per_K2_per_mol_of_atoms": 1.41, "density_g_per_cm3": 7.43, "volume_Å3_per_atom": 10.84, "magnetic_order": "ferromagnetic", "kind_of_order_is_decided_in_this_method": false, "net_moment_μB_per_formula_unit": 2.02, "dimensions_of_bonding": 3, "is_polar": false, "nearest_neighbours_Å": {"Ni–C": 1.82, "Ni–Al": 2.45, "Ni–Ni": 2.47}, "neighbours": {"Ni1 and Ni5": "4 Al at 2.45 to 2.50 Å and 8 Ni at 2.47 to 2.57 Å [cuboctahedron]", "Ni2": "2 C at 1.82 Å (180° apart), 8 Ni (4 at 2.57 and 4 at 2.59 Å) and 4 Al at 2.66 Å", "Ni3": "1 C at 1.85 Å, 8 Ni (4 at 2.52 and 4 at 2.59 Å) and 4 Al at 2.57 Å", "Ni4": "8 Ni (4 at 2.47 and 4 at 2.49 Å) and 4 Al at 2.57 Å [cuboctahedron]", "Al1": "12 Ni (4 at 2.45, 4 at 2.57 and 4 at 2.66 Å) [cuboctahedron]", "Al2": "12 Ni (4 at 2.47, 4 at 2.50 and 4 at 2.57 Å) [cuboctahedron]", "C": "6 Ni (4 at 1.82 and 2 at 1.85 Å) [CNi₆ octahedron]"}, "shortest_distances_of_other_pairs_Å": {"Al–Al": 3.35}, "lowest_mixture_of_other_formulas": [{"formula": "Ni3Al", "space_group": "Pm-3m", "share_of_atoms": 0.941, "formation_energy_eV_per_atom": -0.424, "structure_is_from": "the Materials Project"}, {"formula": "C", "share_of_atoms": 0.059}], "energy_above_that_mixture_meV_per_atom": 46}, "notes_on_the_results": {"notes": ["The formation energy is relative to ferromagnetic fcc Ni, fcc Al and graphite.", "The magnetic order is undecided, since the lowest states are too close to rank with confidence. DFT often gives a metal weak moments that the real one lacks, so this one's may not be real."]}, "run_times": {"relaxation_and_ground_state": ["The learned potential PET-OMat, first guess at the structure, which DFT may not use (17 atoms): 10 s on 4 vCPUs (AMD EPYC).", "r²SCAN single point, 8 runs (17 atoms): from 16 s (256 k-points, spin-polarised, light settings) to 48 s (200 k-points, spin-polarised, light settings) on 4 vCPUs, summing to 4.7 min.", "r²SCAN single point, 18 runs (spin-polarised): from 16 s (34 atoms, 98 k-points, light settings) to 2.7 min (34 atoms, 100 k-points, light settings) on 16 vCPUs, summing to 17 min.", "r²SCAN relaxation (17 atoms, 196 k-points, spin-polarised, 5 steps): 12 s on 16 vCPUs (AMD EPYC).", "r²SCAN single point, 4 runs (34 atoms, 100 k-points, spin-polarised, light settings): 2.6 to 5.5 min each on 16 vCPUs, summing to 18 min.", "r²SCAN single point with band energies (17 atoms, 1,296 k-points, bands at 141 k-points, spin-polarised): 33 s on 16 vCPUs (AMD EPYC).", "Together these used 9.8 vCPU-hours."]}}